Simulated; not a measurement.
{"formula": "MgV2Co3Sb3", "space_group": "Cc", "property": "spin–orbit splittings at the band edges", "method": {"name": "r²SCAN with spin–orbit coupling", "program": "dft", "known_error": "In our tests on 11 semiconductors with no atom heavier than tellurium, r²SCAN's split-off energies were typically 5% under the measured ones (in Carrier and Wei, arXiv:cond-mat/0403409), while its gaps are usually too narrow, and its spin splittings have had only one test against measurement (Sakano et al., arXiv:1205.3005)."}, "notes": ["The bands, and so the gap, were made self-consistent with spin–orbit coupling, with no atom moved.", "Coordinates of k are in the reciprocal axes of the conventional cell."], "caution": "The crystal's structure or ground state is in some doubt; see the notes after the results.", "structure": {"cell": {"a": 7.123, "b": 12.322, "c": 7.137, "beta": 109.56}, "sites": [["Mg", "4a", 0, 0.0841, 0], ["V", "4a", 0.0009, 0.2497, 0.4914], ["V", "4a", 0.4909, 0.0842, 0.4917], ["Co", "4a", 0.1033, 0.416, 0.3605], ["Co", "4a", 0.1278, 0.2599, 0.8604], ["Co", "4a", 0.1396, 0.0962, 0.3879], ["Sb", "4a", 0.2414, 0.0825, 0.7526], ["Sb", "4a", 0.2505, 0.2542, 0.2382], ["Sb", "4a", 0.2506, 0.4207, 0.7409]], "relaxed_in": "r²SCAN", "starting_structure": "a calculated one from the Open Quantum Materials Database"}, "values": {"r²SCAN_gap_without_the_coupling_eV": 0.82, "r²SCAN_gap_with_the_coupling_eV": 0.81, "valence_top_at": "near k = (0.64, 0.01, −0.06)", "conduction_bottom_at": "zone-boundary point k = (0, 1, 0)", "valence_spin_splitting_meV": 5, "conduction_spin_splitting_meV": 0, "conduction_spin_splitting_coefficient_α_eV_Å": "under 0.05"}, "ground_state": {"method": "r²SCAN", "program": "dft", "energy_above_hull_meV_per_atom": 0, "magnetic_order": "none"}, "notes_on_the_results": {"notes": ["Without the coupling, neither edge is a threefold level that lies clear of the other bands, so no split-off energy is given.", "Spins at the valence edge: the band's two branches lie 4.8 meV apart. The edge is a valley away from the k-points at which time reversal makes them meet, so it has no linear coefficient.", "Spins at the conduction edge: the band's two branches lie within 1 meV of each other. Near the zone-boundary point k = (0, 1, 0) they have no splitting that is linear in k, or one with a coefficient under 0.05 eV Å. The fit gives about 0.034, which is too small to be resolved here.", "The remaining notes are on the crystal's structure and ground state.", "Without spin–orbit coupling, a narrow gap in r²SCAN of a compound of Sb, Te, Hg or Tl can be too wide as well as too narrow."]}, "run_times": {"this_property": ["r²SCAN+SOC single point with band energies (18 atoms, 60 k-points, with a search for the band edges over many further k-points): 1.9 min on 16 vCPUs (AMD EPYC)."]}}